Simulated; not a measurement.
{"formula": "Li8RhO6", "space_group": "R-3", "property": "magnetic ground state among collinear orders", "method": {"name": "r²SCAN", "program": "dft", "known_error": "On insulators without a U in our tests, it told rightly whether a magnet has a net moment or is an antiferromagnet in 124 of 135, missed measured ordered moments by 0.4 μB on average, and gave an order to 9 of 22 that really have none. Its competing phases and elements may have used any of our builds. Put on one zero, their energies agreed within 0.13 meV per atom in nine of ten, but about one magnetic run in fifty ended in another state."}, "notes": ["The moments are spins alone, and a site's is that within a sphere whose radius is about 0.4 of its atom's shortest bond. That holds only a third to three quarters of a 4d or 5d ion's spin."], "caution": "Some of these results are doubtful; see the notes after them.", "values": {"magnetic_order": "antiferromagnetic", "kind_of_order_is_decided_in_this_method": true, "net_moment_μB_per_formula_unit": 0.0, "site_moments_μB": {"Rh": [0.55, -0.55], "O": [0.06, -0.06, 0.0]}, "list_of_orders": [{"order": "parallel spins", "energy_meV_per_magnetic_atom": 0}, {"order": "the ground state's order (spins opposed in 2/3 of the Rh–Rh pairs at 5.38 Å and 1/3 at 5.84 Å)", "energy_meV_per_magnetic_atom": 1.1}, {"order": "spins opposed in none of the Rh–Rh pairs at 5.38 Å and all at 5.84 Å", "energy_meV_per_magnetic_atom": 1.8}, {"order": "spins opposed in 2/3 of the Rh–Rh pairs at 5.38 Å and 2/3 at 5.84 Å", "energy_meV_per_magnetic_atom": 1.8}]}, "structure": {"cell": {"a": 5.372, "c": 14.88}, "sites": [["Li", "6c", 0, 0, 0.3407], ["Li", "18f", 0.0172, 0.3178, 0.2161], ["Rh", "3a", 0, 0, 0], ["O", "18f", 0.0104, 0.3151, 0.0795]], "relaxed_in": "r²SCAN", "starting_structure": "a calculated one, made by putting other elements into a structure from the Materials Project or the Crystallography Open Database and relaxing it with the learned potential PET-OMat"}, "ground_state": {"method": "r²SCAN", "program": "dft", "energy_above_hull_meV_per_atom": 8}, "notes_on_the_results": {"notes": ["By their coarse meshes of k-points, the list's energies can be several meV off.", "Spins are opposed in 2/3 of the Rh–Rh pairs at 5.37 Å and in 1/3 at 5.85 Å. The spins form alternating (101) layers, 4.4 Å apart.", "This is the lowest state found from seven collinear starts. The list's distances and energies, per Rh, are from rougher runs with fewer k-points, on the structure to which parallel spins first relaxed. With the two compared states relaxed and with the full k-points, this state lies 1.5 meV per Rh below parallel spins. The list leaves out the state without moments, which lies at +114.", "The starting structure's symmetry leaves electrons in a partly filled degenerate level, which this order's lower symmetry splits. Parallel spins weren't found with the same distortion, so the small difference between the two may hold more than a coupling of the spins.", "In its magnetic order, a distortion strains the crystal by up to 1.3% and shifts atoms by up to 0.06 Å, which is averaged out in the structure that is given. Before that averaging, Rh has 6 O (4 at 2.02 and 2 at 2.09 Å).", "Without a U, the gap in r²SCAN of a compound with moments on an open d shell can be several times too narrow.", "The ground state leaves out spin–orbit coupling, which is strong on Rh, and can change or remove the moments, and with them the order and any gap."]}}